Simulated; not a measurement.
{"formula": "Sc2O2(SeO3)", "space_group": "P2_1/c", "property": "Seebeck coefficient against doping and temperature", "of": {"carriers": "electrons"}, "method": {"name": "Boltzmann equation at a constant relaxation time, on r²SCAN's bands with spin–orbit coupling", "program": "The DFT code and BoltzTraP2 26.3.1", "known_error": "In our only tests with gaps over 1 eV in r²SCAN, on three oxides and TiCoSb, whose gaps reach 2.2 eV, it fell short of all 14 measured coefficients, typically by a third. Our checks add no k-points between the lines that a note describes, so a value can occasionally be off by several times what they show, above all where many bands cross near an edge, as in a supercell."}, "notes": ["Each mass is that of one parabolic band with as many electrons and the same conductivity or Seebeck coefficient.", "The values without an axis are for grains of all orientations side by side. In so low a symmetry the axes are the conductivity's principal ones, which are found anew at each doping and temperature.", "While one sign of carrier conducts, the coefficient depends on how the relaxation time changes with energy, and not on its length. The second set of values has scattering in proportion to the density of states, which in doped crystals missed measurements by more, nearly always falling short, and sometimes had the wrong sign.", "The highest power factor is sought among the dopings of 10¹⁷ to 10²¹ per cm³ that give the coefficient the carriers' own sign, and leave the Fermi level within 0.5 eV of the gap.", "Doping only moves the Fermi level in the static crystal's bands, which is crude at 10²¹ per cm³. Phonon drag and polarons are left out, and whether the crystal can be so doped or so heated isn't calculated.", "The remaining notes are on the crystal's structure and ground state.", "The gap in r²SCAN is typically 20 to 30% too narrow, by our tests."], "values": {"net_doping_per_cm3": [1e+18, 1e+19, 1e+20, 1e+21], "seebeck_coefficient_microvolt_per_K": {"300 K": [-608, -411, -221, -72], "600 K": [-700, -502, -306, -124], "900 K": [-746, -548, -350, -159]}, "seebeck_coefficient_with_scattering_by_density_of_states_microvolt_per_K": {"300 K": [-549, -352, -162, -14], "600 K": [-637, -439, -243, -64], "900 K": [-691, -492, -295, -107]}, "seebeck_coefficient_by_axis_microvolt_per_K": {"best conducting": {"300 K": [-613, -416, -226, -77], "600 K": [-704, -506, -310, -126], "900 K": [-748, -549, -351, -158]}, "second": {"300 K": [-597, -399, -208, -53], "600 K": [-682, -484, -288, -107], "900 K": [-731, -533, -335, -145]}, "third": {"300 K": [-613, -415, -225, -85], "600 K": [-717, -519, -323, -148], "900 K": [-770, -571, -374, -185]}}, "conductivity_over_relaxation_time_1e18_per_ohm_m_s": {"300 K": [0.013, 0.13, 1.2, 9.1], "600 K": [0.0091, 0.09, 0.88, 6.9], "900 K": [0.0065, 0.064, 0.63, 5.3]}, "conductivity_over_relaxation_time_by_axis_1e18_per_ohm_m_s": {"best conducting": {"300 K": [0.023, 0.23, 2.2, 18], "600 K": [0.017, 0.17, 1.7, 13], "900 K": [0.012, 0.12, 1.2, 10]}, "second": {"300 K": [0.011, 0.11, 1.1, 6.5], "600 K": [0.007, 0.07, 0.67, 4.7], "900 K": [0.0046, 0.046, 0.45, 3.5]}, "third": {"300 K": [0.0041, 0.04, 0.39, 3.1], "600 K": [0.0031, 0.031, 0.31, 2.6], "900 K": [0.0024, 0.024, 0.24, 2.1]}}, "fermi_level_above_the_conduction_band_bottom_eV": {"300 K": [-0.12, -0.06, 0.01, 0.12], "600 K": [-0.3, -0.19, -0.06, 0.08], "900 K": [-0.52, -0.34, -0.16, 0.04]}, "conductivity_mass_in_electron_masses": {"300 K": [2.2, 2.2, 2.3, 3.1], "600 K": [3.1, 3.1, 3.2, 4.1], "900 K": [4.4, 4.4, 4.5, 5.4]}, "seebeck_mass_in_electron_masses": {"300 K": [2.4, 2.4, 2.5, 2.5], "600 K": [2.5, 2.5, 2.5, 2.4], "900 K": [2.4, 2.4, 2.4, 2.2]}, "highest_power_factor_over_relaxation_time_1e10_W_per_m_K2_s": {"300 K": 6.9, "600 K": 12, "900 K": 14}, "doping_at_that_power_factor_per_cm3": {"300 K": 3e+20, "600 K": 5e+20, "900 K": 7e+20}, "seebeck_coefficient_at_that_power_factor_microvolt_per_K": {"300 K": -148, "600 K": -179, "900 K": -187}, "gap_of_these_bands_eV": 4.68}, "structure": {"cell": {"a": 7.9, "b": 5.277, "c": 11.22, "beta": 113.14}, "sites": [["Sc", "4e", 0.0191, 0.0453, 0.1503], ["Sc", "4e", 0.1984, 0.0199, 0.4989], ["Se", "4e", 0.4047, 0.109, 0.8346], ["O", "4e", 0.0365, 0.7498, 0.5323], ["O", "4e", 0.1118, 0.6386, 0.8209], ["O", "4e", 0.2584, 0.1394, 0.9145], ["O", "4e", 0.2672, 0.2341, 0.6867], ["O", "4e", 0.4531, 0.6473, 0.1008]], "relaxed_in": "r²SCAN", "starting_structure": "a calculated one from the Materials Cloud three-dimensional crystals database, as copied in the data set Massive Atomic Diversity"}, "ground_state": {"method": "r²SCAN", "program": "dft", "energy_above_hull_meV_per_atom": 0, "magnetic_order": "none"}, "notes_on_the_results": {"notes": ["The bands have a gap of 4.68 eV, against a gap of 4.69 eV without spin–orbit coupling.", "Within 0.3 eV of their bottom, the conduction bands have minima at Γ (one valley).", "The sums count the calculated bands' states within 1.2 eV of the band edges, with BoltzTraP2's limit on the Fermi function's argument (fd._FD_XMAX) set to 60. For the second set, our script finds the mean squared velocity at each energy in bins of 0.005 meV, on up to eight randomly shifted k-meshes.", "BoltzTraP2 interpolated the bands from 277 k-points that symmetry leaves distinct, and misses further points near the edges by about 1 meV. The crystal's lattice planes lie up to 10.3 Å apart, so each k-point near a band edge was put on a line of 12 across the zone, at right angles to those planes. As a check, the sums were repeated with lines of half as many, and with a Fourier series that is smoother from one line to the next, each time with other random shifts. That changes the given tables of Seebeck coefficients and conductivities by 4% or less, with a coefficient's size taken as at least 86 μV/K and at most 500."]}, "run_times": {"this_property": ["r²SCAN+SOC single point with band energies, 2 runs (32 atoms, 24 k-points): 45 s (bands at 33 k-points) and 2.2 min (bands at 100 k-points) on 16 vCPUs (AMD EPYC).", "r²SCAN+SOC single point with band energies, 2 runs (32 atoms, 24 k-points, bands at 95 k-points): 2.4 to 4.0 min each on 16 vCPUs (Intel Xeon).", "BoltzTraP2, band interpolation and Boltzmann transport, 3 runs (32 atoms, 34 bands): from 29 s (142 irreducible k-points) to 33 s (277 irreducible k-points) on 4 vCPUs (AMD EPYC), summing to 93 s.", "BoltzTraP2, band interpolation and search for valleys (32 atoms, 34 bands, 93 irreducible k-points): 2 s on 4 vCPUs (AMD EPYC).", "Together these used 2.6 vCPU-hours."]}}